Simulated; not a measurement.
{"formula": "MnCuAs", "space_group": "Pnma", "property": "magnetic ground state among collinear orders", "method": {"name": "r²SCAN", "program": "dft", "known_error": "On insulators without a U in our tests, it told rightly whether a magnet has a net moment or is an antiferromagnet in 124 of 135, missed measured ordered moments by 0.4 μB on average, and gave an order to 9 of 22 that really have none. Its competing phases and elements may have used one too. Put on one zero, their energies agreed within 0.13 meV per atom in nine of ten, but about one magnetic run in fifty ended in another state."}, "notes": ["The moments are spins alone, and a site's is that within a sphere whose radius is about 0.4 of its atom's shortest bond."], "caution": "Some of these results are doubtful; see the notes after them.", "structure": {"cell": {"a": 6.554, "b": 3.845, "c": 7.22}, "sites": [["Mn", "4c", 0.0388, 0.25, 0.1768], ["Cu", "4c", 0.1182, 0.25, 0.5567], ["As", "4c", 0.2425, 0.25, 0.875]], "relaxed_in": "r²SCAN", "starting_structure": "a calculated one from the Materials Project"}, "values": {"magnetic_order": "antiferromagnetic", "kind_of_order_is_decided_in_this_method": true, "net_moment_μB_per_formula_unit": 0.0, "site_moments_μB": {"Mn": [4.03, -4.03]}, "list_of_orders": [{"order": "the ground state's order (spins opposed in all of the Mn–Mn pairs at 3.41 Å, all at 3.44 Å and all at 7.22 Å)", "energy_meV_per_magnetic_atom": -220}, {"order": "spins opposed in all of the Mn–Mn pairs at 3.41 Å, none at 3.44 Å and none at 7.22 Å", "energy_meV_per_magnetic_atom": -199}, {"order": "spins opposed in all of the Mn–Mn pairs at 3.41 Å, half at 3.44 Å and half at 7.22 Å", "energy_meV_per_magnetic_atom": -181}, {"order": "spins opposed in none of the Mn–Mn pairs at 3.41 Å, all at 3.44 Å and all at 7.22 Å", "energy_meV_per_magnetic_atom": -175}, {"order": "parallel spins", "energy_meV_per_magnetic_atom": 0}]}, "measured": ["The measured magnetic order of its Mn atoms is antiferromagnetic, with nearest Mn neighbours antiparallel, at 6 K, by neutron diffraction, on a single crystal (Emmanouilidou et al., arXiv:1708.09340, 2017).", "The measured ordered moment of its Mn atoms is 4.3 ± 0.2 μB, at 6 K, by neutron diffraction, on a single crystal of Cu₀.₉₈Mn₀.₉₆As (Emmanouilidou et al., arXiv:1708.09340, 2017).", "A real order can be non-collinear, or repeat over a longer distance than any of the few arrangements that are calculated.", "An ordered moment that is measured by neutrons includes the orbital part, and in an antiferromagnet is lowered by zero-point fluctuations of the spins, while a calculated one is the spin within a sphere."], "ground_state": {"method": "r²SCAN", "program": "dft", "energy_above_hull_meV_per_atom": 49}, "notes_on_the_results": {"notes": ["By their coarse meshes of k-points, the list's energies can be several meV off.", "Spins are opposed in all of the Mn–Mn pairs at 3.24 Å and in all at 3.44 Å. The spins form alternating (101) layers, 1.7 to 3.1 Å apart.", "This is the lowest state found from 13 collinear starts. The list's distances and energies, per Mn, are from rougher runs with fewer k-points, on the structure relaxed from parallel spins. With the two compared states relaxed and with the full k-points, this state lies 242 meV per Mn below parallel spins. The list leaves out further states, from −157 up.", "Calculated moments can open a gap as narrow as this crystal's in one that is really a metal, as r²SCAN's do in TaSe₂, though a real gap may also be wider."]}}